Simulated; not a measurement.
{"formula": "InN", "space_group": "P6_3mc", "property": "shifts of the vibrations at Γ with pressure", "method": {"name": "harmonic modes at Γ, from force constants by perturbation theory in r²SCAN, in cells with 1% less and more volume, with the shape and atoms relaxed", "program": "The DFT code, with our own scripts for the modes and their slopes", "known_error": "In our tests on 14 insulators without moments, half of 62 measured slopes, all under 10 cm⁻¹ per GPa, were met within 0.4, and nine in ten within 1.1."}, "notes": ["A Grüneisen parameter is −d ln ν/d ln V, and a slope is that times the frequency over the bulk modulus, both at zero pressure and 0 K.", "In our tests, two codes' Grüneisen parameters differed by up to 0.15 for lines above 170 cm⁻¹, and mostly by up to 0.4 for those from 90 to 150, and none under 90 was compared. For a line near 90 cm⁻¹ that pressure softens fast, they were −5.9 and −4.4.", "Polar modes are taken at their transverse frequencies.", "The k-points can move a metal's low modes far: in our tests a denser mesh raised one by half in one metal, and made a large imaginary one real in another."], "caution": "The crystal's structure or ground state is in some doubt; see the notes after the results.", "structure": {"cell": {"a": 3.548, "c": 5.722}, "sites": [["In", "2b", "1/3", "2/3", 0], ["N", "2b", "1/3", "2/3", 0.3794]], "relaxed_in": "r²SCAN", "starting_structure": "a measured one from the Crystallography Open Database"}, "values": {"highest_mode_slope_cm-1_per_GPa": 5.5, "highest_mode_gruneisen_parameter": 1.34, "least_gruneisen_parameter_of_modes_from_50_cm-1": -0.7, "modes": [{"frequency_cm-1": 87, "symmetry": "E2", "allowed_in": "Raman", "gruneisen_parameter": -0.7, "slope_cm-1_per_GPa": -0.5, "kinetic_energy_and_motion": "In 92%"}, {"frequency_cm-1": 225, "symmetry": "B1", "allowed_in": "neither Raman nor infrared", "gruneisen_parameter": 1.03, "slope_cm-1_per_GPa": 1.6, "kinetic_energy_and_motion": "In 99%"}, {"frequency_cm-1": 442, "symmetry": "A1", "allowed_in": "Raman and infrared", "gruneisen_parameter": 1.62, "slope_cm-1_per_GPa": 5.1, "kinetic_energy_and_motion": "N 89%; stretches In–N"}, {"frequency_cm-1": 469, "symmetry": "E1", "allowed_in": "Raman and infrared", "gruneisen_parameter": 1.62, "slope_cm-1_per_GPa": 5.4, "kinetic_energy_and_motion": "N 89%; stretches In–N"}, {"frequency_cm-1": 485, "symmetry": "E2", "allowed_in": "Raman", "gruneisen_parameter": 1.66, "slope_cm-1_per_GPa": 5.8, "kinetic_energy_and_motion": "N 92%; stretches In–N"}, {"frequency_cm-1": 573, "symmetry": "B1", "allowed_in": "neither Raman nor infrared", "gruneisen_parameter": 1.34, "slope_cm-1_per_GPa": 5.5, "kinetic_energy_and_motion": "N 99%; stretches In–N"}], "bulk_modulus_GPa": 140, "percent_change_of_axes_for_1_percent_of_volume": {"a": 0.32, "c": 0.35}}, "measured": ["Measured: bulk modulus 140 GPa (wurtzite, X-ray).", "Measured: bulk modulus 144 GPa (wurtzite, X-ray diffraction).", "Measured: bulk modulus 125 GPa (wurtzite, X-ray diffraction)."], "ground_state": {"method": "r²SCAN", "program": "dft", "energy_above_hull_meV_per_atom": 0, "magnetic_order": "none"}, "notes_on_the_results": {"notes": ["A separate calculation of its harmonic spectrum, by frozen waves, found no imaginary mode at its own wavevectors.", "The remaining notes are on the crystal's structure and ground state.", "In r²SCAN, a gap as narrow as this crystal's is often half the real one, or less."]}, "run_times": {"this_property": ["r²SCAN relaxation in a fixed cell, 5 runs (4 atoms, 4,332 k-points): from 6 s (1 step) to 15 s (3 steps) on 16 vCPUs (Intel Xeon), summing to 53 s.", "r²SCAN DFPT Γ-point phonons with their ground state, 3 runs (4 atoms, 4,332 k-points): 93 s to 4.0 min each on 16 vCPUs, summing to 8.9 min.", "Together these used 2.6 vCPU-hours."]}}